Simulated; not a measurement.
{"series": "dissociative adsorption, as the crystal changes (reaction: H₂O(g) → OH* + H*; face: (110); cover of the other sites: none; site: two bonded surface atoms)", "what_changes": "the crystal", "about": "These values are gathered from the members' own records, and the series may have further members that aren't given here. A pair of members is compared in the methods that have both. The methods disagree on it if two put it in opposite orders, each by more than any stated margin, and it's otherwise too close to tell if one is within that margin. Signs are counted likewise. A percentage is null where the mean size is within the margin. Agreement between methods doesn't show that they're right.", "quantities": [{"quantity": "the barrier from the lowest earlier minimum on the surface to the saddle, in eV", "methods_and_checks": ["Plane-wave PAW DFT on slabs in the DFT code, with no zero-point terms. A learned potential proposed the structures, r²SCAN+rVV10 converged them, and any other method is a single point on those. This sort of step missed our check against measurements. Against 3 measured activation energies of hydrides' and HCl's sticking on Si(001) and Ge(001), with zero-point terms added and the lowest of our mechanisms for each, r²SCAN+rVV10 was off by 0.33 eV on average (98% of their mean size), and too low in each. On the same structures the error was 0.26 eV (77%) in HSE06-D3(BJ), 0.21 eV (62%) in rev-vdW-DF2, 0.19 eV (57%) in RPBE. An apparent activation energy of sticking is only a rough measure of the saddle's energy from the gas. RPBE has no dispersion term, so can put a state that dispersion binds, as it does a large adsorbed molecule, far too high. The methods' agreement is therefore also counted without it."], "members": [{"member": "AlSb, at two bonded surface atoms (bare Al and bare Sb)", "r²SCAN+rVV10": 1.12, "HSE06-D3(BJ)": 1.24, "rev-vdW-DF2": 1.02, "RPBE": 1.02, "ωB97M-V": 1.33}, {"member": "GaAs, at two bonded surface atoms (bare Ga and bare As)", "r²SCAN+rVV10": 1.53, "HSE06-D3(BJ)": 1.63, "rev-vdW-DF2": 1.44, "RPBE": 1.43, "ωB97M-V": 1.71}, {"member": "GaSb, at two bonded surface atoms (bare Ga and bare Sb)", "r²SCAN+rVV10": 1.53, "HSE06-D3(BJ)": 1.64, "rev-vdW-DF2": 1.42, "RPBE": 1.42, "ωB97M-V": 1.73}, {"member": "InAs, at two bonded surface atoms (bare In and bare As)", "r²SCAN+rVV10": 1.59, "HSE06-D3(BJ)": 1.7, "rev-vdW-DF2": 1.48, "RPBE": 1.48, "ωB97M-V": 1.75}, {"member": "InSb, at two bonded surface atoms (bare In and bare Sb)", "r²SCAN+rVV10": 1.64, "HSE06-D3(BJ)": 1.77, "rev-vdW-DF2": 1.52, "RPBE": 1.52, "ωB97M-V": 1.82}], "agreement": {"margin": 0.03, "all methods but RPBE": {"on_each_member's_sign": {"agree": 5, "disagree": 0}, "on_each_pair's_order": {"agree": 8, "disagree": 0, "too_close_to_tell": 2}}, "all methods": {"on_each_member's_sign": {"agree": 5, "disagree": 0}, "on_each_pair's_order": {"agree": 8, "disagree": 0, "too_close_to_tell": 2}}, "HSE06-D3(BJ) against r²SCAN+rVV10": {"on_each_member's_sign": {"agree": 5, "disagree": 0}, "on_each_pair's_order": {"agree": 9, "disagree": 0, "too_close_to_tell": 1}, "mean_difference": 0.114, "mean_absolute_difference_as_percent_of_the_mean_size": 7.7, "mean_absolute_difference_in_changes_between_members_as_percent_of_their_mean_size": 6.4}, "rev-vdW-DF2 against r²SCAN+rVV10": {"on_each_member's_sign": {"agree": 5, "disagree": 0}, "on_each_pair's_order": {"agree": 9, "disagree": 0, "too_close_to_tell": 1}, "mean_difference": -0.106, "mean_absolute_difference_as_percent_of_the_mean_size": 7.2, "mean_absolute_difference_in_changes_between_members_as_percent_of_their_mean_size": 6.4}, "ωB97M-V against r²SCAN+rVV10": {"on_each_member's_sign": {"agree": 5, "disagree": 0}, "on_each_pair's_order": {"agree": 8, "disagree": 0, "too_close_to_tell": 2}, "mean_difference": 0.186, "mean_absolute_difference_as_percent_of_the_mean_size": 12.6, "mean_absolute_difference_in_changes_between_members_as_percent_of_their_mean_size": 10.9}, "RPBE against r²SCAN+rVV10": {"on_each_member's_sign": {"agree": 5, "disagree": 0}, "on_each_pair's_order": {"agree": 9, "disagree": 0, "too_close_to_tell": 1}, "mean_difference": -0.108, "mean_absolute_difference_as_percent_of_the_mean_size": 7.3, "mean_absolute_difference_in_changes_between_members_as_percent_of_their_mean_size": 4.5}}}, {"quantity": "the largest rise on the whole way from the reactants to the products, any desorption included, in eV", "methods_and_checks": ["Plane-wave PAW DFT on slabs in the DFT code, with no zero-point terms. A learned potential proposed the structures, r²SCAN+rVV10 converged them, and any other method is a single point on those. This sort of step missed our check against measurements. Against 3 measured activation energies of hydrides' and HCl's sticking on Si(001) and Ge(001), with zero-point terms added and the lowest of our mechanisms for each, r²SCAN+rVV10 was off by 0.33 eV on average (98% of their mean size), and too low in each. On the same structures the error was 0.26 eV (77%) in HSE06-D3(BJ), 0.21 eV (62%) in rev-vdW-DF2, 0.19 eV (57%) in RPBE. An apparent activation energy of sticking is only a rough measure of the saddle's energy from the gas. RPBE has no dispersion term, so can put a state that dispersion binds, as it does a large adsorbed molecule, far too high. The methods' agreement is therefore also counted without it."], "members": [{"member": "AlSb, at two bonded surface atoms (bare Al and bare Sb)", "r²SCAN+rVV10": 1.12, "HSE06-D3(BJ)": 1.24, "rev-vdW-DF2": 1.02, "RPBE": 1.02, "ωB97M-V": 1.33}, {"member": "GaAs, at two bonded surface atoms (bare Ga and bare As)", "r²SCAN+rVV10": 1.53, "HSE06-D3(BJ)": 1.63, "rev-vdW-DF2": 1.44, "RPBE": 1.43, "ωB97M-V": 1.71}, {"member": "GaSb, at two bonded surface atoms (bare Ga and bare Sb)", "r²SCAN+rVV10": 1.53, "HSE06-D3(BJ)": 1.64, "rev-vdW-DF2": 1.42, "RPBE": 1.42, "ωB97M-V": 1.73}, {"member": "InAs, at two bonded surface atoms (bare In and bare As)", "r²SCAN+rVV10": 1.59, "HSE06-D3(BJ)": 1.7, "rev-vdW-DF2": 1.48, "RPBE": 1.48, "ωB97M-V": 1.75}, {"member": "InSb, at two bonded surface atoms (bare In and bare Sb)", "r²SCAN+rVV10": 1.64, "HSE06-D3(BJ)": 1.77, "rev-vdW-DF2": 1.52, "RPBE": 1.52, "ωB97M-V": 1.82}], "agreement": {"margin": 0.03, "all methods but RPBE": {"on_each_member's_sign": {"agree": 5, "disagree": 0}, "on_each_pair's_order": {"agree": 8, "disagree": 0, "too_close_to_tell": 2}}, "all methods": {"on_each_member's_sign": {"agree": 5, "disagree": 0}, "on_each_pair's_order": {"agree": 8, "disagree": 0, "too_close_to_tell": 2}}, "HSE06-D3(BJ) against r²SCAN+rVV10": {"on_each_member's_sign": {"agree": 5, "disagree": 0}, "on_each_pair's_order": {"agree": 9, "disagree": 0, "too_close_to_tell": 1}, "mean_difference": 0.114, "mean_absolute_difference_as_percent_of_the_mean_size": 7.7, "mean_absolute_difference_in_changes_between_members_as_percent_of_their_mean_size": 6.4}, "rev-vdW-DF2 against r²SCAN+rVV10": {"on_each_member's_sign": {"agree": 5, "disagree": 0}, "on_each_pair's_order": {"agree": 9, "disagree": 0, "too_close_to_tell": 1}, "mean_difference": -0.106, "mean_absolute_difference_as_percent_of_the_mean_size": 7.2, "mean_absolute_difference_in_changes_between_members_as_percent_of_their_mean_size": 6.4}, "ωB97M-V against r²SCAN+rVV10": {"on_each_member's_sign": {"agree": 5, "disagree": 0}, "on_each_pair's_order": {"agree": 8, "disagree": 0, "too_close_to_tell": 2}, "mean_difference": 0.186, "mean_absolute_difference_as_percent_of_the_mean_size": 12.6, "mean_absolute_difference_in_changes_between_members_as_percent_of_their_mean_size": 10.9}, "RPBE against r²SCAN+rVV10": {"on_each_member's_sign": {"agree": 5, "disagree": 0}, "on_each_pair's_order": {"agree": 9, "disagree": 0, "too_close_to_tell": 1}, "mean_difference": -0.108, "mean_absolute_difference_as_percent_of_the_mean_size": 7.3, "mean_absolute_difference_in_changes_between_members_as_percent_of_their_mean_size": 4.5}}}, {"quantity": "the saddle's energy from the gas, in eV", "methods_and_checks": ["Plane-wave PAW DFT on slabs in the DFT code, with no zero-point terms. A learned potential proposed the structures, r²SCAN+rVV10 converged them, and any other method is a single point on those. This sort of step missed our check against measurements. Against 3 measured activation energies of hydrides' and HCl's sticking on Si(001) and Ge(001), with zero-point terms added and the lowest of our mechanisms for each, r²SCAN+rVV10 was off by 0.33 eV on average (98% of their mean size), and too low in each. On the same structures the error was 0.26 eV (77%) in HSE06-D3(BJ), 0.21 eV (62%) in rev-vdW-DF2, 0.19 eV (57%) in RPBE. An apparent activation energy of sticking is only a rough measure of the saddle's energy from the gas. RPBE has no dispersion term, so can put a state that dispersion binds, as it does a large adsorbed molecule, far too high. The methods' agreement is therefore also counted without it."], "members": [{"member": "AlSb, at two bonded surface atoms (bare Al and bare Sb)", "r²SCAN+rVV10": -0.13, "HSE06-D3(BJ)": 0.05, "rev-vdW-DF2": -0.05, "RPBE": 0.31, "ωB97M-V": 0.1}, {"member": "GaAs, at two bonded surface atoms (bare Ga and bare As)", "r²SCAN+rVV10": 0.56, "HSE06-D3(BJ)": 0.71, "rev-vdW-DF2": 0.65, "RPBE": 1.02, "ωB97M-V": 0.78}, {"member": "GaSb, at two bonded surface atoms (bare Ga and bare Sb)", "r²SCAN+rVV10": 0.7, "HSE06-D3(BJ)": 0.85, "rev-vdW-DF2": 0.75, "RPBE": 1.09, "ωB97M-V": 0.91}, {"member": "InAs, at two bonded surface atoms (bare In and bare As)", "r²SCAN+rVV10": 0.71, "HSE06-D3(BJ)": 0.88, "rev-vdW-DF2": 0.76, "RPBE": 1.08, "ωB97M-V": 0.91}, {"member": "InSb, at two bonded surface atoms (bare In and bare Sb)", "r²SCAN+rVV10": 0.88, "HSE06-D3(BJ)": 1.07, "rev-vdW-DF2": 0.9, "RPBE": 1.2, "ωB97M-V": 1.09}], "agreement": {"margin": 0.03, "all methods but RPBE": {"on_each_member's_sign": {"agree": 4, "disagree": 1}, "on_each_pair's_order": {"agree": 9, "disagree": 0, "too_close_to_tell": 1}}, "all methods": {"on_each_member's_sign": {"agree": 4, "disagree": 1}, "on_each_pair's_order": {"agree": 9, "disagree": 0, "too_close_to_tell": 1}}, "HSE06-D3(BJ) against r²SCAN+rVV10": {"on_each_member's_sign": {"agree": 4, "disagree": 1}, "on_each_pair's_order": {"agree": 9, "disagree": 0, "too_close_to_tell": 1}, "mean_difference": 0.168, "mean_absolute_difference_as_percent_of_the_mean_size": 28.2, "mean_absolute_difference_in_changes_between_members_as_percent_of_their_mean_size": 5.1}, "rev-vdW-DF2 against r²SCAN+rVV10": {"on_each_member's_sign": {"agree": 5, "disagree": 0}, "on_each_pair's_order": {"agree": 9, "disagree": 0, "too_close_to_tell": 1}, "mean_difference": 0.058, "mean_absolute_difference_as_percent_of_the_mean_size": 9.7, "mean_absolute_difference_in_changes_between_members_as_percent_of_their_mean_size": 7.8}, "ωB97M-V against r²SCAN+rVV10": {"on_each_member's_sign": {"agree": 4, "disagree": 1}, "on_each_pair's_order": {"agree": 9, "disagree": 0, "too_close_to_tell": 1}, "mean_difference": 0.214, "mean_absolute_difference_as_percent_of_the_mean_size": 35.9, "mean_absolute_difference_in_changes_between_members_as_percent_of_their_mean_size": 3.2}, "RPBE against r²SCAN+rVV10": {"on_each_member's_sign": {"agree": 4, "disagree": 1}, "on_each_pair's_order": {"agree": 9, "disagree": 0, "too_close_to_tell": 1}, "mean_difference": 0.396, "mean_absolute_difference_as_percent_of_the_mean_size": 66.4, "mean_absolute_difference_in_changes_between_members_as_percent_of_their_mean_size": 16.1}}}, {"quantity": "the adsorption energy, in eV", "methods_and_checks": ["Plane-wave PAW DFT on slabs in the DFT code, with no zero-point terms. A learned potential proposed the structures, r²SCAN+rVV10 converged them, and any other method is a single point on those. This sort of step missed our check against measurements. Against 3 measured activation energies of hydrides' and HCl's sticking on Si(001) and Ge(001), with zero-point terms added and the lowest of our mechanisms for each, r²SCAN+rVV10 was off by 0.33 eV on average (98% of their mean size), and too low in each. On the same structures the error was 0.26 eV (77%) in HSE06-D3(BJ), 0.21 eV (62%) in rev-vdW-DF2, 0.19 eV (57%) in RPBE. An apparent activation energy of sticking is only a rough measure of the saddle's energy from the gas. RPBE has no dispersion term, so can put a state that dispersion binds, as it does a large adsorbed molecule, far too high. The methods' agreement is therefore also counted without it."], "members": [{"member": "AlSb, at two bonded surface atoms (bare Al and bare Sb)", "r²SCAN+rVV10": -1.25, "HSE06-D3(BJ)": -1.19, "rev-vdW-DF2": -1.07, "RPBE": -0.7, "ωB97M-V": -1.23}, {"member": "GaAs, at two bonded surface atoms (bare Ga and bare As)", "r²SCAN+rVV10": -0.97, "HSE06-D3(BJ)": -0.92, "rev-vdW-DF2": -0.8, "RPBE": -0.41, "ωB97M-V": -0.93}, {"member": "GaSb, at two bonded surface atoms (bare Ga and bare Sb)", "r²SCAN+rVV10": -0.83, "HSE06-D3(BJ)": -0.79, "rev-vdW-DF2": -0.68, "RPBE": -0.34, "ωB97M-V": -0.82}, {"member": "InAs, at two bonded surface atoms (bare In and bare As)", "r²SCAN+rVV10": -0.88, "HSE06-D3(BJ)": -0.82, "rev-vdW-DF2": -0.73, "RPBE": -0.4, "ωB97M-V": -0.84}, {"member": "InSb, at two bonded surface atoms (bare In and bare Sb)", "r²SCAN+rVV10": -0.76, "HSE06-D3(BJ)": -0.7, "rev-vdW-DF2": -0.62, "RPBE": -0.33, "ωB97M-V": -0.73}], "agreement": {"margin": 0.03, "all methods but RPBE": {"on_each_member's_sign": {"agree": 5, "disagree": 0}, "on_each_pair's_order": {"agree": 9, "disagree": 0, "too_close_to_tell": 1}}, "all methods": {"on_each_member's_sign": {"agree": 5, "disagree": 0}, "on_each_pair's_order": {"agree": 7, "disagree": 0, "too_close_to_tell": 3}}, "HSE06-D3(BJ) against r²SCAN+rVV10": {"on_each_member's_sign": {"agree": 5, "disagree": 0}, "on_each_pair's_order": {"agree": 9, "disagree": 0, "too_close_to_tell": 1}, "mean_difference": 0.054, "mean_absolute_difference_as_percent_of_the_mean_size": 5.8, "mean_absolute_difference_in_changes_between_members_as_percent_of_their_mean_size": 4.5}, "rev-vdW-DF2 against r²SCAN+rVV10": {"on_each_member's_sign": {"agree": 5, "disagree": 0}, "on_each_pair's_order": {"agree": 10, "disagree": 0}, "mean_difference": 0.158, "mean_absolute_difference_as_percent_of_the_mean_size": 16.8, "mean_absolute_difference_in_changes_between_members_as_percent_of_their_mean_size": 8.9}, "ωB97M-V against r²SCAN+rVV10": {"on_each_member's_sign": {"agree": 5, "disagree": 0}, "on_each_pair's_order": {"agree": 9, "disagree": 0, "too_close_to_tell": 1}, "mean_difference": 0.028, "mean_absolute_difference_as_percent_of_the_mean_size": 3.0, "mean_absolute_difference_in_changes_between_members_as_percent_of_their_mean_size": 7.1}, "RPBE against r²SCAN+rVV10": {"on_each_member's_sign": {"agree": 5, "disagree": 0}, "on_each_pair's_order": {"agree": 8, "disagree": 0, "too_close_to_tell": 2}, "mean_difference": 0.502, "mean_absolute_difference_as_percent_of_the_mean_size": 53.5, "mean_absolute_difference_in_changes_between_members_as_percent_of_their_mean_size": 29.5}}}, {"quantity": "the reaction energy, in eV", "methods_and_checks": ["Plane-wave PAW DFT on slabs in the DFT code, with no zero-point terms. A learned potential proposed the structures, r²SCAN+rVV10 converged them, and any other method is a single point on those. This sort of step missed our check against measurements. Against 3 measured activation energies of hydrides' and HCl's sticking on Si(001) and Ge(001), with zero-point terms added and the lowest of our mechanisms for each, r²SCAN+rVV10 was off by 0.33 eV on average (98% of their mean size), and too low in each. On the same structures the error was 0.26 eV (77%) in HSE06-D3(BJ), 0.21 eV (62%) in rev-vdW-DF2, 0.19 eV (57%) in RPBE. An apparent activation energy of sticking is only a rough measure of the saddle's energy from the gas. RPBE has no dispersion term, so can put a state that dispersion binds, as it does a large adsorbed molecule, far too high. The methods' agreement is therefore also counted without it."], "members": [{"member": "AlSb, at two bonded surface atoms (bare Al and bare Sb)", "r²SCAN+rVV10": -1.26, "HSE06-D3(BJ)": -1.16, "rev-vdW-DF2": -1.11, "RPBE": -0.76, "ωB97M-V": -1.27}, {"member": "GaAs, at two bonded surface atoms (bare Ga and bare As)", "r²SCAN+rVV10": -0.54, "HSE06-D3(BJ)": -0.45, "rev-vdW-DF2": -0.35, "RPBE": 0.0, "ωB97M-V": -0.5}, {"member": "GaSb, at two bonded surface atoms (bare Ga and bare Sb)", "r²SCAN+rVV10": -0.32, "HSE06-D3(BJ)": -0.24, "rev-vdW-DF2": -0.16, "RPBE": 0.16, "ωB97M-V": -0.31}, {"member": "InAs, at two bonded surface atoms (bare In and bare As)", "r²SCAN+rVV10": -0.15, "HSE06-D3(BJ)": -0.05, "rev-vdW-DF2": -0.02, "RPBE": 0.27, "ωB97M-V": -0.13}, {"member": "InSb, at two bonded surface atoms (bare In and bare Sb)", "r²SCAN+rVV10": 0.11, "HSE06-D3(BJ)": 0.2, "rev-vdW-DF2": 0.21, "RPBE": 0.48, "ωB97M-V": 0.11}], "agreement": {"margin": 0.03, "all methods but RPBE": {"on_each_member's_sign": {"agree": 4, "disagree": 0, "too_close_to_tell": 1}, "on_each_pair's_order": {"agree": 10, "disagree": 0}}, "all methods": {"on_each_member's_sign": {"agree": 2, "disagree": 2, "too_close_to_tell": 1}, "on_each_pair's_order": {"agree": 10, "disagree": 0}}, "HSE06-D3(BJ) against r²SCAN+rVV10": {"on_each_member's_sign": {"agree": 5, "disagree": 0}, "on_each_pair's_order": {"agree": 10, "disagree": 0}, "mean_difference": 0.092, "mean_absolute_difference_as_percent_of_the_mean_size": 19.3, "mean_absolute_difference_in_changes_between_members_as_percent_of_their_mean_size": 1.6}, "rev-vdW-DF2 against r²SCAN+rVV10": {"on_each_member's_sign": {"agree": 4, "disagree": 0, "too_close_to_tell": 1}, "on_each_pair's_order": {"agree": 10, "disagree": 0}, "mean_difference": 0.146, "mean_absolute_difference_as_percent_of_the_mean_size": 30.7, "mean_absolute_difference_in_changes_between_members_as_percent_of_their_mean_size": 6.7}, "ωB97M-V against r²SCAN+rVV10": {"on_each_member's_sign": {"agree": 5, "disagree": 0}, "on_each_pair's_order": {"agree": 10, "disagree": 0}, "mean_difference": 0.012, "mean_absolute_difference_as_percent_of_the_mean_size": 3.4, "mean_absolute_difference_in_changes_between_members_as_percent_of_their_mean_size": 3.8}, "RPBE against r²SCAN+rVV10": {"on_each_member's_sign": {"agree": 2, "disagree": 2, "too_close_to_tell": 1}, "on_each_pair's_order": {"agree": 10, "disagree": 0}, "mean_difference": 0.462, "mean_absolute_difference_as_percent_of_the_mean_size": 97.1, "mean_absolute_difference_in_changes_between_members_as_percent_of_their_mean_size": 13.4}}}]}